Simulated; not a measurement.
{"formula": "C3H8CaNO7P", "space_group": "P2_1", "property": "large polarons", "method": {"name": "r²SCAN+rVV10, by Fröhlich's model and Feynman's solution of it, from the band masses, the Born charges and the vibrations at Γ, with the response to a field in r²SCAN", "program": "dft", "known_error": "In our tests on six simple semiconductors and halides, the electrons' coupling lay within 20% of the value that follows from measurements in five (listed by Devreese, arXiv:cond-mat/0004497) and was half of it in CuCl (whose measured phonon we took from memory), and holes, edges of d or f bands and compounds of Pb, Bi or Po weren't tested."}, "notes": ["Masses are in electron masses, at the polar phonons' energy from each band edge, and α is the Fröhlich coupling. The model leaves out short-range forces, which can trap a carrier whatever its α.", "Here k is in the reciprocal vectors of the cell that is given.", "The remaining notes are on the crystal's structure and ground state.", "The gap in r²SCAN+rVV10 is typically 20 to 30% too narrow, by our tests."], "structure": {"cell": {"a": 5.49, "b": 12.517, "c": 5.684, "beta": 104.91}, "sites": [["Ca", "2a", 0.0508, -0.0031, 0.0412], ["C", "2a", 0.1359, 0.2407, 0.8341], ["C", "2a", 0.2191, 0.207, 0.6104], ["C", "2a", 0.4935, 0.7141, 0.3301], ["P", "2a", 0.367, 0.5508, 0.5766], ["O", "2a", 0.0513, 0.3326, 0.8406], ["O", "2a", 0.1659, 0.1728, 0.0028], ["O", "2a", 0.1805, 0.5026, 0.3567], ["O", "2a", 0.2754, 0.5518, 0.8062], ["O", "2a", 0.3617, 0.9298, 0.8511], ["O", "2a", 0.3738, 0.0002, 0.3904], ["O", "2a", 0.3921, 0.6784, 0.5245], ["N", "2a", 0.0943, 0.2749, 0.3998], ["H", "2a", 0.0973, 0.7713, 0.6231], ["H", "2a", 0.1309, 0.2431, 0.2411], ["H", "2a", 0.1591, 0.125, 0.5643], ["H", "2a", 0.1466, 0.3548, 0.4194], ["H", "2a", 0.3622, 0.9512, 0.6845], ["H", "2a", 0.434, 0.7972, 0.2963], ["H", "2a", 0.417, 0.6678, 0.1638], ["H", "2a", 0.5106, 0.9636, 0.9568]], "relaxed_in": "r²SCAN+rVV10", "starting_structure": "a measured one from the Crystallography Open Database"}, "values": {"electron_frohlich_coupling": 6.41, "electron_polaron_binding_meV": null, "electron_polaron_mass_m_e": null, "hole_frohlich_coupling": 12.5, "hole_polaron_binding_meV": null, "hole_polaron_mass_m_e": null, "mean_longitudinal_polar_phonon_meV": 57}, "ground_state": {"method": "r²SCAN+rVV10", "program": "dft", "energy_above_hull_meV_per_atom": 98, "magnetic_order": "none"}, "notes_on_the_results": {"notes": ["ε∞ is 2.56 and ε₀ is 5.47, and 1/ε∞ − 1/ε₀, as a mean over directions, is 0.207. The longitudinal polar modes that screen most lie between 20 and 174 meV. One mean stands for them only roughly.", "Electrons, at Γ: the conductivity mass is 3.3, and α uses ⟨√m⟩² = 3.4. Summed over the polar modes, α is 6.41, and with a mean phonon of 57 meV the length √(ħ/2mω) is 4.5 Å. The polaron is bound by 415 meV, and its mass is 35. The polaron's binding and mass count as no value, since so strongly coupled a carrier may well trap itself and hop, which a large polaron's model doesn't describe.", "Holes, at the zone-boundary point k = (0.5, 0, 0): the conductivity mass is 7.6, and α uses ⟨√m⟩² = 12, over 2 bands. Summed over the polar modes, α is 12.45, and with a mean phonon of 55 meV the length √(ħ/2mω) is 2.4 Å. The polaron is bound by 1070 meV, and its mass is 13000. With the band's anisotropy, the coupling is taken to add to the polaron's mass as α = 17.80 would in a round band. The bands' mixing, which is left out, would make the polaron heavier. By direction and band, the masses run from about 2.4 to 150 or more, so one mass stands for them only roughly. The polaron's binding and mass count as no value, since so strongly coupled a carrier may well trap itself and hop, which a large polaron's model doesn't describe."]}, "run_times": {"this_property": ["r²SCAN+rVV10 finite-difference Γ-point phonons with their ground state (42 atoms, 24 k-points): 5.4 min on 16 vCPUs (AMD EPYC).", "r²SCAN DFPT permittivity and Born charges with their ground state (42 atoms, 24 k-points, further k-points of its own for the field's response): 12 s on 16 vCPUs (AMD EPYC).", "r²SCAN+rVV10 single point with band energies, 2 runs (42 atoms, 24 k-points, bands at 105 k-points): 18 to 65 s each on 16 vCPUs.", "Together these used 1.9 vCPU-hours."]}}